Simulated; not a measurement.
{"formula": "Ga2SbAs", "space_group": "P-4m2", "property": "point defect", "of": {"defect": "interstitial Sb"}, "method": {"name": "HSE06 supercell at one k-point, with the atoms held where r²SCAN+rVV10 left them after a search in PBEsol, and corrected for its size", "program": "VASP 6.6.1, with our DFT code for the band gap and the permittivities, and pydefect 0.10.1 for the correction", "known_error": "This sort of defect wasn't checked systematically, but donors' levels deeper than 0.1 eV were 0.3 eV from measured ones on average, and anion vacancies' 0.5 eV."}, "notes": ["Charges from +1 to −3 were calculated, in a supercell of 48 atoms whose images lie 11.0 Å apart. There, at one mean-value k-point, away from Γ, VASP relaxed 23 defect structures with PBEsol, and then, with r²SCAN+rVV10, the best at each charge that the defect held. A relaxation stops, often at its first step in the second functional, once it is predicted to gain under 4 meV more in the first or 8 meV in the second, and that gain is counted. One that runs out of steps may have up to 50 meV left. The size correction (after Kumagai and Oba) uses a static permittivity of 15.9. Across a direct gap of only 0.32 eV that permittivity may be too large, and so the correction too small.", "The remaining notes are on the crystal's structure and ground state.", "The ground state's two gaps alone don't show whether spin–orbit coupling has inverted the bands.", "With spin–orbit coupling a gap in r²SCAN+rVV10 is usually too narrow, unless the bands are inverted, so it needn't be nearer the real one than the gap without."], "caution": "Some of these results are doubtful; see the notes after them.", "values": {"host_band_gap_eV": 0.66}, "structure": {"cell": {"a": 4.157, "c": 5.88}, "sites": [["Ga", "2g", 0, 0.5, 0.2672], ["Sb", "1a", 0, 0, 0], ["As", "1c", 0.5, 0.5, 0.5]], "relaxed_in": "r²SCAN+rVV10", "starting_structure": "an ordered model of a disordered alloy, made by putting other elements into a structure from the Materials Project or the Crystallography Open Database and relaxing it with the learned potential PET-OMat"}, "ground_state": {"method": "r²SCAN+rVV10", "program": "our DFT code", "energy_above_hull_meV_per_atom": 35, "magnetic_order": "none"}, "notes_on_the_results": {"notes": ["VASP then ran HSE06 on three of the defect's structures and on the perfect cell, with the atoms held. Those are the states that were stable in r²SCAN or might become so, and the hybrid hasn't tested any other charge. The valence-band top is the perfect cell's highest level, moved by r²SCAN's step from its k-point to the true top, and the gap of 0.7 eV is HSE06's by our DFT code. These values leave out spin–orbit coupling, which narrows the ground state's gap by 0.18 eV.", "As the Fermi level rises through the gap, the defect's charge goes from +1 to 0, then −1. (+1/0) lies 0.38 eV above the valence-band top and 0.28 eV below the conduction-band bottom. (0/−1) lies 0.62 eV above the valence-band top and 0.04 eV below the conduction-band bottom.", "Counting from the valence-band top, the study from r²SCAN+rVV10's energies, in the same gap, has (+1/0) at 0.25 eV; (0/−1) at 0.53 eV.", "At a charge of −1, it has 3 Ga at 2.52 to 3.06 Å and 1 As at 2.56 Å, and one As atom has moved 1.5 Å away from it. At a charge of 0, with one unpaired electron and 41% of the atoms' spin on one Sb, it has 1 As at 2.51 Å and 2 Ga at 2.56 to 2.62 Å, and one As atom has moved 1.5 Å away from it. At a charge of +1, it has 1 As at 2.54 Å and 3 Ga at 2.60 to 2.87 Å, and one As atom has moved 2.1 Å away from it.", "Each charge's spin was chosen in PBEsol, at a k-point that splits degenerate levels, so a higher one may be the true one. Only its likeliest places were calculated, so a lower one may have been missed. At a charge of +1 it has pushed one As so far that it may have taken that atom's site, and left that atom as the interstitial. The two may then cost less apart. Only the nearest neighbours are listed, so longer bonds may be left out.", "The level (0/−1) lies so near the conduction-band bottom that the charge −1 may not be stable.", "The remaining notes are on the crystal's structure and ground state.", "In r²SCAN+rVV10, a gap as narrow as this crystal's is often half the real one, or less."]}, "run_times": {"this_property": ["Our DFT code, r²SCAN single point, 2 runs (4 atoms): 5 s (96 k-points) and 7 s (392 k-points) on 4 vCPUs (AMD EPYC).", "Our DFT code, r²SCAN single point with band energies, 4 runs (4 atoms): from 7 s (216 k-points, bands at 13 k-points) to 9 s (216 k-points, bands at 138 k-points) on 4 vCPUs (AMD EPYC), summing to 30 s.", "Our DFT code, HSE06 single point with band energies (4 atoms, 245 k-points, bands at 3 k-points): 44 s on 16 vCPUs (AMD EPYC).", "Our DFT code, r²SCAN DFPT Γ-point phonons, permittivity and Born charges with their ground state (4 atoms, 392 k-points, 4,400-point k-mesh for the density and further k-points of its own for the field's response): 47 s on 16 vCPUs (AMD EPYC).", "pydefect, finite-size charge corrections, 27 runs: 2 to 3 s each on 4 vCPUs (AMD EPYC), summing to 57 s.", "Its runs, timed or not, include those on the perfect crystal, and the semilocal search for the defect's structures."]}}